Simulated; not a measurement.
{"material": "amorphous Si₆₈H₁₄O₁₀N₈ at 2.371 g/cm³", "nominal_atomic_percent": {"H": 14.0, "N": 8.0, "O": 10.0, "Si": 68.0}, "how_its_cells_were_made": "Learned potentials (NEPs) cooled 6 melts of about 110 atoms (starting temperature 2600 to 3400 K) at 5.7 to 480 K/ps, at the stated density. Of several coolings of each, the amorphous one of lowest energy was annealed by the learned potential PET-MAD. The amorphous ones were 5 from NEP89 and 1 from the NEP fitted to PBEsol. VASP, in r²SCAN+rVV10 without spin, then relaxed each glass's atoms at 0 K. Springs hindered gas molecules from forming while it was hot, and O from bonding to C or H. The density is an input. So fast a quench leaves far more dangling bonds than a real film has, and the composition may really crystallise or unmix.", "cells": 6, "density": {"method": "It's an input.", "g_per_cm3": 2.37}, "pressure": {"method": "The static pressure at that density, in r²SCAN+rVV10 by our DFT code.", "known_error": "It was within 1.5 GPa of VASP's in 19 films. It depends on the quench, and isn't a prediction of a deposited film's stress.", "gpa": 2.8}, "thermal_conductivity": {"method": "Calculated by the harmonic theory of Allen and Feldman, in r²SCAN+rVV10 without spin, by our plane-wave PAW DFT code. That relaxed each cell's atoms again at its volume, to 0.003 eV/Å, and found its force constants by perturbation theory, at 500 eV and the k-point (¼, ¼, ¼). They were interpolated to 4×4×4 wavevectors, with the long-ranged forces of the Born charges. Those forces are left out in cells 1, 2, 4, 5 and 6, and the levels there are smeared by 0.05 eV. A mode's diffusivity sums its couplings to the others by the heat flux, and we gave that sum's delta function a Gaussian's standard deviation of 1.2 meV, which is four spacings of the lower half of the modes. The modes have Bose–Einstein statistics, and the structure is frozen at every temperature. Anharmonicity, the long free paths of sound waves, any electrons' heat and a film's interfaces are left out.", "known_error": "It failed its check, and can read far too low. For 17 films of silicon nitride, silicon and carbon at room temperature, it gave a median 0.7 of the measured value, and 0.4 to 1.0 for eight in ten. It told them apart no better than one constant does. Hydrogenated silicon came out at a third of the measured value, and a bulk diamond-like carbon at under a tenth. Three carbon films read 0.8 to 1.5 at room temperature, and 0.4 to 0.9 at 100 K.", "numerical_tests": "In tests on ten networks' cells, more k-points moved the value at 300 K by 1% or less, and the Born charges' forces by up to 3%. Twice the atoms raised silicon's by 11%. VASP's force constants, with our own sum, agreed within about 1% in one cell.", "cautions": ["Some of these results are doubtful; see the notes after them."], "at_300_k_w_per_m_k": 0.642, "its_standard_error_over_the_cells": 0.009, "by_cell_at_300_k_w_per_m_k": {"1": 0.62, "2": 0.615, "3": 0.646, "4": 0.67, "5": 0.658, "6": 0.64}, "thermal_diffusivity_at_300_k_mm2_per_s": 0.352, "by_temperature_w_per_m_k": {"100 K": 0.381, "150 K": 0.5, "200 K": 0.571, "250 K": 0.614, "300 K": 0.642, "400 K": 0.673, "500 K": 0.69, "600 K": 0.699}, "notes_on_the_results": {"cautions": ["In cells 3, 4 and 5, halving or doubling the Gaussian changes the value at 100 K by 10 to 12%.", "Cell 1: Its response to a field was very uneven, or off by over 10% by the program's estimate, so it was run again without the field.", "Cell 2: Its response to a field was very uneven, or off by over 10% by the program's estimate, so it was run again without the field.", "Cell 4: Its response to a field was very uneven, or off by over 10% by the program's estimate, so it was run again without the field."]}}, "minimum_thermal_conductivity": {"method": "Cahill and Pohl's formula, for comparison, with the speeds of sound from Voigt's averages of VASP's r²SCAN+rVV10 elastic constants. For those a learned potential proposed how the ions follow a strain.", "known_error": "For 17 films, the value at 300 K was a median 0.75 of the measured one, and 0.55 to 1.5 for eight in ten. It told them apart no better than one constant does.", "longitudinal_and_transverse_speeds_km_per_s": [7.25, 4.12], "at_300_k_w_per_m_k": 1.1, "at_high_temperature_w_per_m_k": 1.4}, "thermodynamics": {"method": "Our harmonic sums over the same r²SCAN+rVV10 modes of our DFT code, at constant volume.", "known_error": "They weren't checked against measurements. They leave out anharmonicity, expansion, the glass transition and the configurational entropy.", "heat_capacity_j_per_g_k": {"100 K": 0.288, "150 K": 0.454, "200 K": 0.588, "250 K": 0.69, "300 K": 0.768, "400 K": 0.873, "500 K": 0.938, "600 K": 0.982}, "vibrational_entropy_at_300_k_j_per_k_and_mole_of_atoms": 16.4, "zero_point_energy_mev_per_atom": 93.7}, "vibrations": {"method": "Our sums over the same harmonic r²SCAN+rVV10 modes and Allen–Feldman diffusivities of our DFT code, with the cells pooled. A participation ratio is 1 where all atoms share a mode's energy equally.", "known_error": "They weren't checked against measurements. In four cells of various glasses, VASP's wavenumbers agreed within about 5 cm⁻¹ (root mean square). So small a cell describes the lowest band poorly, and overstates a localised mode's participation ratio.", "columns": ["per cent of the modes", "their mean diffusivity in mm²/s", "per cent of the conductivity at 300 K", "their mean participation ratio at Γ", "per cent of the infrared intensity at Γ, by the Born charges of cell 3"], "by_wavenumber_per_cm": {"0 to 200": [23.3, 0.635, 60.3, 0.43, 1.5], "200 to 400": [25.6, 0.337, 30.7, 0.4, 6.5], "400 to 600": [26.6, 0.11, 8.3, 0.25, 10.3], "600 to 800": [9.2, 0.028, 0.5, 0.08, 21.5], "800 to 1000": [7.7, 0.021, 0.2, 0.05, 38.9], "1000 to 1200": [2.9, 0.018, 0.0, 0.06, 15.1], "1200 to 1400": [0.1, 0.0, 0.0, 0.01, 0.0], "1400 to 1600": [0.1, 0.0, 0.0, 0.01, 0.0], "1600 to 1800": [0.1, 0.0, 0.0, 0.01, 0.0], "1800 to 2000": [0.1, 0.0, 0.0, 0.01, 0.0], "2000 to 2200": [2.1, 0.001, 0.0, 0.01, 4.0], "2200 to 2400": [2.2, 0.001, 0.0, 0.01, 2.2], "2400 to 2600": [0.1, 0.0, 0.0, 0.01, 0.0], "3400 to 3600": [0.1, 0.0, 0.0, 0.01, 0.0]}}, "run_times": ["r²SCAN+rVV10 relaxation, perturbation theory with a field and Allen–Feldman sums in our DFT code, 4 runs (109 to 110 atoms): 859 to 1,266 s each on 16 vCPUs (AMD EPYC).", "r²SCAN+rVV10 relaxation, perturbation theory and Allen–Feldman sums in our DFT code, 5 runs (109 to 110 atoms): 684 to 989 s each on 16 vCPUs (AMD EPYC)."]}